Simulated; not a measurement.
{"formula": "Na2TlYCl6", "space_group": "R-3", "property": "electric field gradients and quadrupole couplings", "method": {"name": "r²SCAN+rVV10", "program": "dft", "known_error": "In our tests on 74 crystals, 83 quadrupole couplings of various elements lay typically 10% from the measured ones, and within 25% four times in five, though small ones can be far off."}, "notes": ["The gradients are for atoms at rest. Vzz is the tensor's principal value of largest size. A coupling is the size of eQVzz/h, for the isotope's tabulated quadrupole moment Q (Stone, IAEA, INDC(NDS)-0833, 2021).", "Spin–orbit coupling is left out, which can move the gradients at and beside Tl. In our tests it moved some heavy elements' by next to nothing, and Bi's in Bi₂Se₃ by over half.", "We haven't compared a gradient at Tl with measurement, so the known error doesn't cover it.", "The remaining notes are on the crystal's structure and ground state.", "The gap of a halide in r²SCAN+rVV10 is typically 25 to 35% too narrow, by our tests.", "With spin–orbit coupling a gap in r²SCAN+rVV10 is usually too narrow, so it needn't be nearer the real one than the gap without."], "values": {"sites": {"Na": {"Vzz_1e21_V_per_m2": 0.21, "asymmetry": 0.0, "isotope": "23Na", "quadrupole_coupling_size_MHz": 0.54, "highest_NQR_line_MHz": 0.27}, "Tl": {"Vzz_1e21_V_per_m2": 3.33, "asymmetry": 0.0}, "Y": {"Vzz_1e21_V_per_m2": -1.99, "asymmetry": 0.0}, "Cl": {"Vzz_1e21_V_per_m2": 3.94, "asymmetry": 0.32, "Vzz_axis": "towards a neighbouring Y", "isotope": "35Cl", "quadrupole_coupling_size_MHz": 7.78, "highest_NQR_line_MHz": 3.96}}}, "structure": {"cell": {"a": 7.261, "c": 19.164}, "sites": [["Na", "6c", 0, 0, 0.3093], ["Tl", "3a", 0, 0, 0], ["Y", "3b", 0, 0, 0.5], ["Cl", "18f", 0.0236, 0.2995, 0.4164]], "relaxed_in": "r²SCAN+rVV10", "starting_structure": "a calculated one, made by putting other elements into a structure from the Materials Project or the Crystallography Open Database and relaxing it with the learned potential PET-OMat"}, "ground_state": {"method": "r²SCAN+rVV10", "program": "dft", "energy_above_hull_meV_per_atom": 54, "magnetic_order": "none"}, "notes_on_the_results": {"notes": ["By Löwdin's projections, Cl's p orbital along the axis of Vzz holds 1.80 electrons, and the two across it 1.89 each on average. These counts move charge from anions to cations, so they compare only between sites with like neighbours, and to about 0.03 electron. In our tests an imbalance of under 0.2 electron followed the gradient poorly."]}, "run_times": {"this_property": ["r²SCAN+rVV10 single point with electric field gradients (10 atoms, 5×5×5 k-mesh): 23 s on 4 vCPUs (Intel Xeon).", "r²SCAN+rVV10 single point (10 atoms, 5×5×5 k-mesh): 27 s on 4 vCPUs (Intel Xeon).", "Together these used 3.3 vCPU-minutes."]}}